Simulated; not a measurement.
{"formula": "TaW6Mo", "space_group": "P4/mmm", "property": "optical response and colour of a metal", "method": {"name": "r²SCAN", "program": "dft", "known_error": "In our tests on 21 metals, its reflectance near 633 nm missed the measured one by 4 percentage points in the median, but by 19 to 28 in copper, TiN and AuAl₂, and in an earlier test by 38 in VN."}, "notes": ["The spectrum is that of independent particles, without local fields or spin–orbit coupling. The free electrons' damping isn't calculated, but taken as 0.1 eV. The transitions between bands are smeared by 0.1 eV, and their lifetimes, which would smooth peaks and dips, are left out.", "A reflectance is a flat surface's at normal incidence, and the colour is that of its mirror reflection in daylight. They and ε are means over polarisations. The film is free-standing and has that mean ε, and the sunlight is AM1.5G. The sphere is far smaller than the wavelength, and a value for a range is a mean over photon energy.", "The lowest plasmon is taken as the first energy at which ε₁ rises through zero with an ε₂ under 2, or under 5 if that zero is sharp."], "values": {"unscreened_plasma_energy_of_free_electrons_eV": 6.37, "least_unscreened_plasma_energy_over_polarisations_eV": 6.3, "polarisation_of_plasmon_and_onset": "none, as they are those of the mean ε", "lowest_plasmon_eV": null, "interband_onset_eV": null, "reflectance_percent": {"450 nm": 53, "550 nm": 55, "633 nm": 58, "650 nm": 58}, "permittivity_at_633_nm": {"ε1": 0.18, "ε2": 26}, "interband_ε2": {"0.5 eV": 40, "0.75 eV": 25, "1 eV": 25, "1.25 eV": 29, "1.5 eV": 30, "2 eV": 25, "3 eV": 21, "5 eV": 22}, "colour_CIELAB": {"L*": 79, "a*": 1, "b*": 2, "C*": 2}, "sunlight_absorbed_by_an_opaque_piece_percent": 38, "daylight_through_a_10_nm_film_percent": 18, "width_of_hyperbolic_range_eV": 0.0, "absorption_of_a_small_sphere_in_water_um2_per_um3": {"400 to 700 nm": 11, "700 to 1350 nm": 4.6}, "mean_interband_ε2_from_800_to_2500_nm": 28}, "structure": {"cell": {"a": 4.494, "c": 6.371}, "sites": [["Ta", "1a", 0, 0, 0], ["W", "1b", 0, 0, 0.5], ["W", "1c", 0.5, 0.5, 0], ["W", "4i", 0, 0.5, 0.2528], ["Mo", "1d", 0.5, 0.5, 0.5]], "relaxed_in": "r²SCAN", "starting_structure": "a calculated one from the Open Quantum Materials Database"}, "ground_state": {"method": "r²SCAN", "program": "dft", "energy_above_hull_meV_per_atom": 10, "magnetic_order": "none"}, "notes_on_the_results": {"notes": ["The free electrons' plasma energy is 6.37 eV (6.4 across c and 6.3 along c). The mean ε₁ first rises through zero at 1.86 eV, but with an ε₂ of 27 that is too damped to count as a plasmon. The mean ε has no plasmon up to 24 eV.", "Up to 8 eV, the mean ε₂ of the transitions between bands has a local peak of 23 at 5.4 eV. It is already over 1 at 0.3 eV, the lowest energy that is looked at, so no onset is given.", "At 633 nm, by axis, ε is −0.11 + 26i across c and 0.76 + 26i along c.", "The absorption of a small sphere of it in water has no strong, clear peak between 0.5 and 5 eV, but rises to 23 μm² per μm³ by 5 eV. The sphere's plasmon needs ε₁ near −3.5 and a small ε₂.", "From 1.85 eV to 2.00 eV, ε₁ is negative for one polarisation and positive for another, and that is the widest of several such stretches. But to count as hyperbolic it has to be larger in size than ε₂ in both, and no such range is 0.05 eV wide. Within that stretch it comes nearest at 1.96 eV, where ε is −0.11 + 26i across c and 0.78 + 26i along c."]}, "run_times": {"this_property": ["r²SCAN single point with independent-particle optics (8 atoms, 490 k-points, 245-point k-mesh for the optics, 136 bands, k·p interpolation between the k-points): 76 s on 4 vCPUs (AMD EPYC)."]}}